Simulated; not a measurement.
{"formula": "VCr3Ni12", "space_group": "P4/mmm", "property": "Bader charges", "method": {"name": "r²SCAN, with Bader's analysis of the density", "program": "our DFT code", "known_error": "In our tests on over 100 crystals, our DFT code's and VASP's mean charges of an element differed by 0.01 e in the median, and by about 0.3 e at most, in perchlorates, where our DFT code's match a calculation with all the electrons."}, "notes": ["Sites are numbered by element in the order of the structure's list, and are given only where an element's atoms differ by 0.05 e or more.", "A Bader charge is not an oxidation state: in a salt it's usually smaller, and in an alloy it also counts how the atoms share the space.", "Our own script averages the atoms' charges, and gives any maximum of the density on a bond between two like atoms of a non-metal or metalloid to those atoms.", "Electrons between the atoms, as in an electride, count as an atom's unless the density has a maximum there.", "The remaining notes are on the crystal's structure and ground state.", "r²SCAN puts the magnetic metals Cr, Fe and Co too low in energy beside many of their compounds, so one that has been made can seem unstable, most of all where that element is among its competing phases.", "r²SCAN can give a metal moments that are too large, or that the real one lacks, and can choose the wrong order."], "values": {"mean_charges_e": {"V": 1.16, "Cr": 0.84, "Ni": -0.31}, "charges_of_unlike_sites_e": {"Ni1": -0.35, "Ni2": -0.28, "Ni3": -0.29, "Ni4": -0.33, "Ni5": -0.28}, "mean_basin_volumes_Å3": {"V": 9.0, "Cr": 9.8, "Ni": 11.4}}, "structure": {"cell": {"a": 3.53, "c": 14.098}, "sites": [["V", "1a", 0, 0, 0], ["Cr", "1b", 0, 0, 0.5], ["Cr", "2g", 0, 0, 0.2515], ["Ni", "1c", 0.5, 0.5, 0], ["Ni", "1d", 0.5, 0.5, 0.5], ["Ni", "2h", 0.5, 0.5, 0.2479], ["Ni", "4i", 0, 0.5, 0.1214], ["Ni", "4i", 0, 0.5, 0.3747]], "relaxed_in": "r²SCAN", "starting_structure": "a calculated one from the Alexandria database"}, "ground_state": {"method": "r²SCAN", "program": "our DFT code", "energy_above_hull_meV_per_atom": 20, "magnetic_order": "ferromagnetic"}, "run_times": {"this_property": ["Our DFT code, r²SCAN single point with Bader charges (16 atoms, 1,352 k-points, spin-polarised): 2.8 min on 16 vCPUs (Intel Xeon)."]}}